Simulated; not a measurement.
{"material": "amorphous Pd₄₀Cu₂₀Ni₂₀P₂₀", "nominal_atomic_percent": {"Cu": 20.0, "Ni": 20.0, "P": 20.0, "Pd": 40.0}, "how_its_cells_were_made": "The learned potential PET-MAD-S 1.6 cooled 6 melts of about 100 atoms (starting temperature 1600 to 1700 K) at 18 K/ps, with its pressure corrected to DFT's, to 45% of their starting temperature, and then to 300 K in a few ps. VASP, in r²SCAN at one k-point, without spin, then relaxed each glass's atoms and volume at 0 K. So fast a quench leaves more disorder than a real glass has, and the composition may really crystallise or unmix.", "cell": "Number 1 of 6. One cell's values scatter about the glass's.", "atoms_in_the_cell": {"Cu": 20, "Ni": 20, "P": 20, "Pd": 40}, "structure": {"method": "A learned potential's quench, relaxed in r²SCAN by VASP.", "cubic_cell_side_angstrom": 10.979, "positions_angstrom": {"Cu": [[0.34, 3.12, 10.14], [4.36, 1.53, 9.19], [8.69, 7.07, 7.54], [10.1, 8.71, 8.99], [2.06, 4.77, 3.52], [0.23, 6.73, 8.23], [3.98, 10.03, 10.02], [10.57, 2.6, 7.84], [10.64, 7.25, 0.04], [6.25, 4.81, 3.95], [8.2, 7.6, 10.13], [1.26, 4.49, 7.91], [0.06, 6.32, 2.87], [4.49, 0.97, 0.54], [7.89, 0.13, 5.22], [5.79, 3.63, 10.03], [1.18, 0.07, 2.7], [3.09, 1.55, 2.33], [3.04, 3.04, 10.63], [3.44, 1.84, 6.44]], "Ni": [[10.93, 0.15, 8.76], [7.97, 3.98, 2.35], [10.21, 1.81, 5.43], [5.49, 4.41, 6.26], [8.31, 1.42, 3.19], [6.37, 9.24, 9.32], [4.74, 7.62, 1.43], [3.87, 10.34, 7.32], [5.91, 9.73, 0.68], [9.72, 0.14, 1.67], [10.81, 9.8, 0.03], [2.08, 8.64, 7.6], [4.35, 5.57, 2.6], [4.36, 7.92, 8.65], [10.4, 8.74, 2.35], [6.09, 0.38, 7.92], [2.61, 4.05, 5.88], [9.71, 2.46, 1.25], [1.49, 2.18, 4.31], [8.94, 2.51, 9.78]], "P": [[8.2, 4.01, 0.17], [5.66, 7.64, 10.52], [1.34, 9.1, 1.4], [9.98, 10.96, 6.71], [2.1, 10.54, 8.75], [2.55, 6.58, 8.7], [5.49, 9.16, 2.78], [10.41, 1.07, 10.73], [8.85, 9.09, 0.8], [5.53, 2.57, 7.57], [6.51, 2.64, 3.27], [4.06, 5.3, 4.74], [6.17, 0.33, 10.11], [2.89, 4.7, 1.24], [5.75, 9.13, 7.29], [0.54, 3.58, 5.81], [7.53, 5.34, 6.25], [10.18, 7.78, 4.36], [10.53, 1.59, 3.2], [2.95, 9.1, 5.69]], "Pd": [[7.15, 1.78, 0.68], [5.85, 1.52, 5.57], [5.57, 0.58, 2.88], [5.64, 9.77, 5.09], [10.16, 10.41, 4.35], [8.66, 6.96, 1.71], [1.37, 5.41, 10.35], [9.73, 4.78, 6.8], [1.27, 3.1, 1.63], [6.02, 7.08, 6.18], [10.22, 4.88, 1.04], [7.76, 9.78, 2.72], [0.67, 6.13, 5.42], [7.4, 3.82, 8.05], [8.16, 8.46, 5.11], [4.18, 3.0, 4.08], [10.68, 8.64, 6.48], [3.98, 7.69, 4.1], [6.54, 7.18, 3.26], [3.24, 6.56, 6.52], [4.05, 5.86, 10.48], [6.58, 5.63, 0.66], [2.23, 6.98, 1.7], [3.41, 9.89, 1.91], [4.99, 3.36, 1.46], [3.22, 0.11, 4.51], [8.17, 9.64, 7.51], [1.88, 8.4, 10.13], [8.49, 10.75, 10.08], [1.3, 0.1, 6.45], [3.85, 4.1, 8.28], [6.45, 6.21, 8.82], [1.98, 1.94, 8.5], [9.35, 5.26, 9.48], [7.99, 3.22, 5.12], [10.45, 3.87, 3.7], [8.74, 5.88, 4.27], [1.42, 8.63, 4.02], [1.85, 0.59, 10.98], [8.37, 1.43, 7.45]]}}, "density": {"method": "The volume that VASP's r²SCAN gave after the learned potential's quench.", "known_error": "Against 31 measured amorphous metals it was 3% high on average, and its root-mean-square error in a change was 9%.", "g_per_cm3": 9.19}, "resistivity": {"method": "Calculated by the Kubo–Greenwood formula, in r²SCAN without spin, by our plane-wave PAW DFT code, at 500 eV on a shifted 3×3×3 mesh. The formula's delta function is broadened to a half-width of 0.1 eV at 1/e of its height. The conductivity is averaged over the axes. The structure is VASP's relaxed one, with no thermal motion, so the temperature enters only by the Fermi function. Spin–orbit coupling, localisation beyond the cell, and a real sample's impurities, voids and surfaces are left out.", "known_error": "It narrowly missed our bar on 93 measured amorphous metals with under 40% of Mn, Fe and Co. It was about 10% low on average, and the root-mean-square error of the logarithm was 26% (32% among films), against 53% for one constant. By a split made afterwards, the 71 that are based on transition metals give 21% against 28%, with 83% of clearly different pairs in the right order, where our bar is 85%. All ten that measure over 300 µΩ cm came out at 0.4 to 0.7 of that. Only one of the 93 held nitrogen, and none was a boride or phosphide of an early transition metal.", "cautions": ["Some of these results are doubtful; see the notes after them."], "at_300_k_microohm_cm": 169.0, "at_other_broadenings_microohm_cm": {"0.05 eV": 218.0, "0.2 eV": 149.0, "0.4 eV": 151.0}, "notes_on_the_results": {"cautions": ["In this cell, the program found no broadening at which the conductivity is level at 300 K.", "Halving or doubling the broadening changes it by over a fifth, so it isn't converged.", "Among the checked alloys that were calculated at 100 to 200 µΩ cm, one constant did as well as this method (22%), so a small difference from another such alloy may not be real."]}}, "density_of_states": {"method": "Our sums over the same levels, in r²SCAN without spin, by our plane-wave PAW DFT code, each broadened by exp(−x²/s²) with s = 0.15 eV, and counting both spins.", "known_error": "It wasn't checked against measurements. A measured Sommerfeld coefficient is larger than the bare one, by the electrons' coupling to vibrations and spins.", "at_the_fermi_level_per_ev_and_atom": 0.4}, "run_times": ["r²SCAN ground state and Kubo–Greenwood sums in our DFT code (100 atoms): 201 s on 16 vCPUs (AMD EPYC)."]}